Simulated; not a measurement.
{"formula": "Lu2MgS4", "space_group": "Fd-3m", "property": "relaxed structure and formation energy", "method": {"name": "r²SCAN", "program": "dft", "known_error": "On compounds other than oxides and halides in our tests, it missed measured formation enthalpies by 0.06 eV per atom and volumes by 1.6% on average. Its competing phases and elements may have used any of our builds. Put on one zero, their energies agreed within 0.13 meV per atom in nine of ten, but about one magnetic run in fifty ended in another state."}, "notes": ["A learned potential took the relaxation's first steps, and DFT finished it. No distortion of lower symmetry was looked for, except any that an order of spins or orbitals brings, so the crystal may be unstable against one.", "The hull is built from a list of measured and predicted phases of these elements, in the same method. Most of those were relaxed by a learned potential and then loosely by DFT, which in a few left the potential's cell as it was.", "The formation energy is relative to hcp Lu (ferromagnetic in r²SCAN, unlike the real metal; the moments lower that metal by about 25 meV per Lu atom), hcp Mg and orthorhombic S₈.", "The gap in r²SCAN is typically 20 to 30% too narrow, by our tests."], "values": {"formation_energy_eV_per_atom": -2.153, "energy_above_hull_meV_per_atom": 0, "cohesive_energy_eV_per_atom": 5.32, "band_gap_eV": 2.33, "gap_is_direct": true, "least_direct_gap_eV": 2.33, "density_g_per_cm3": 5.08, "volume_Å3_per_atom": 23.44, "magnetic_order": "none", "dimensions_of_bonding": 3, "is_polar": false, "nearest_neighbours_Å": {"Mg–S": 2.48, "Lu–S": 2.68}, "neighbours": {"Lu": "6 S at 2.68 Å [LuS₆ octahedron]", "Mg": "4 S at 2.48 Å [MgS₄ tetrahedron]", "S": "1 Mg at 2.48 Å and 3 Lu at 2.68 Å"}, "shortest_distances_of_other_pairs_Å": {"Lu–Lu": 3.87}, "lowest_mixture_of_other_formulas": [{"formula": "Lu2S3", "space_group": "Fddd", "share_of_atoms": 0.714, "formation_energy_eV_per_atom": -2.325, "structure_is_by_analogy": true}, {"formula": "MgS", "space_group": "Fm-3m", "share_of_atoms": 0.286, "formation_energy_eV_per_atom": -1.677, "structure_is_from": "the Materials Project"}], "energy_above_that_mixture_meV_per_atom": -13}, "measured": ["Measured at an unlisted temperature: a = 10.949 Å (Comptes Rendus Hebdomadaires des Seances de l'Academie des Sciences 258, 2585, 1964; COD 1536482). The relaxed volume is the same. In the measured cell, the relaxed fractional coordinates put every atom within 0.13 Å of its measured place. One Mg atom's 4 nearest S in the measured crystal lie at a mean of 2.35 Å, and in the relaxed one the same atoms lie at a mean of 2.48 Å. Either the calculation or the measurement may be at fault, since published coordinates are often much less sure than the cell.", "Measured: volume 23.44 Å³/atom (diffraction)."], "structure": {"origin_choice": 2, "cell": {"a": 10.95}, "sites": [["Lu", "16c", 0, 0, 0], ["Mg", "8b", 0.375, 0.375, 0.375], ["S", "32e", 0.2443, 0.2443, 0.2443]], "relaxed_in": "r²SCAN", "before_relaxation": {"source": "a measured one from the Crystallography Open Database", "space_group": "Fd-3m", "origin_choice": 2, "cell": {"a": 10.949}, "sites": [["Lu", "16c", 0, 0, 0], ["Mg", "8b", 0.375, 0.375, 0.375], ["S", "32e", 0.251, 0.251, 0.251]]}}, "notes_on_the_results": {"notes": ["Through its 6 S, Lu shares edges with 6 Lu, and corners with 6 Mg. Through its 4 S, Mg shares corners with 12 Lu.", "Learned potentials relaxed some other structures of this formula and put them higher, and DFT didn't calculate them, so one may still be lower. The nearest are in space groups Pnma and Pca2_1, and are estimated to lie about 40 and 40 meV per atom higher.", "The relaxed crystal is itself among the listed phases, one from the Materials Project, and the Materials Project or the COD lists a sample in its space group.", "No moments survive from a start with parallel spins.", "The band gap is direct, at Γ."]}, "run_times": {"relaxation_and_ground_state": ["r²SCAN single point, 2 runs (14 atoms): 9 s (5×5×5 k-mesh) and 11 s (3×3×3 k-mesh, spin-polarised) on 4 vCPUs (AMD EPYC).", "r²SCAN relaxation (14 atoms, 3×3×3 k-mesh, 5 steps): 8 s on 4 vCPUs (AMD EPYC).", "r²SCAN single point with band energies, 2 runs (14 atoms, 3×3×3 k-mesh): 6 s (bands at 2 k-points) and 7 s (bands at 20 k-points) on 4 vCPUs (AMD EPYC).", "Together these used 2.7 vCPU-minutes."]}}